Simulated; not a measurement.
{"material": "amorphous Ga₀.₆Mg₀.₄O₁.₁₁N₀.₁₂ on GaN", "family": "amorphous insulators on GaN and silicon carbide", "design": {"channel": "GaN", "host": "Ga", "guest": "Mg", "share": 0.4, "nitrogen": 0.1}, "what": "band alignment of amorphous Ga₀.₆Mg₀.₄O₁.₁₁N₀.₁₂ on GaN(0001)", "method": "The line-up is the mean of 10 stacks in r²SCAN, and the insulator's edges are the median of 6 vibrating cells in dielectric-dependent PBE0. All were quenched with the learned potential PET-MAD. The channel's edges are HSE06's, with spin–orbit coupling. The code is our DFT code, but for the channel's lattice and spin–orbit shift and the permittivity, which are VASP's. The interfaces are abrupt, with no interlayer. A stack has a gap if r²SCAN gives it over 0.3 eV at its one k-point. The others are averaged in, and the barriers are unsound if they are the majority. The optical permittivity is from r²SCAN in VASP.", "check_against_measurements": {"summary": "Barriers for holes were compared with 18 photoemission values from three groups, mostly of simple oxides on GaN. A change of insulator within one group's values was 0.63 eV off, against 1.03 eV for predicting no change, but among the metal oxides alone it was hardly better than predicting no change. Barriers for electrons failed the same check (1.6 eV off, no better than no change), and oxynitrides, the interface's own dipole and the other properties are unchecked.", "properties": {"barrier for holes": {"bar": "missed, with an error in a change of 0.63 eV, where 0.5 was allowed and predicting no change gives 1.03", "least_change_taken_as_resolved": "0.65 eV"}}, "failed": {"barrier for electrons": "an error in a change of 1.63 eV, against a bar of 0.50 and 1.60 for predicting no change"}}, "known_limit": "Against 12 measured cases on GaN and SiC, ten of this method's conduction edges were within about 0.8 eV, as often high as low. MgO's was about 3 eV too low, and that of an oxide of Al and Ti 1.5 eV too high. So a change in the barrier for electrons between insulators was no better than predicting none.", "caveats": ["By our own rule, a cell is partly crystallised if its cations' strongest Bragg peak is over half a perfect crystal's. Glassy ones have 0.15 to 0.4 of it, and some lie between.", "The hybrid's gaps of these glasses can miss those of real films by about 2 eV either way. Silica's is 9.9 eV against a measured 8.9 (Afanas'ev and Stesmans, 2000), and MgO's barriers on GaN are 2.3 eV for holes and 0.1 for electrons, against a measured 1.2 and 2.8 (Supardan and colleagues, 2019)."], "against_photoemission": "This very pair wasn't compared. In the check's Ga₂O₃ on GaN, the insulator's conduction edge over the channel's valence edge is 0.38 eV below one group's measured value, and the barrier for holes is within 0.1 eV of one group's measured value. Nitrogen moves the valence edge, and this design may miss by another amount.", "percent_of_stacks_with_a_gap": 100.0, "channel_gap_ev": 3.154, "values": {"electron_barrier_ev": 0.54, "hole_barrier_ev": 0.775, "insulator_gap_ev": 4.469, "density_g_cm3": 4.339, "optical_permittivity": 3.409}, "standard_errors_of_sampling": {"electron_barrier_ev": 0.13, "hole_barrier_ev": 0.133, "insulator_gap_ev": 0.066, "density_g_cm3": 0.056, "optical_permittivity": 0.039}, "partly_crystallised_but_counted_with_the_rest": {"stacks": "0 of 10", "cells_of_the_glass": "0 of 6"}, "definitions": "The barrier for holes is the channel's valence edge less the insulator's, and that for electrons is the insulator's conduction edge less the channel's. By our own rule, the glass's valence edge passes over one filled level for every 20 anions, which in oxides usually puts it 0.2 to 0.7 eV under the highest, and with nitrogen can put it further. Its conduction edge passes over up to as many empty levels that are spread over fewer than ten atoms.", "run_times": ["r²SCAN and HSE06 on the channel's crystal in our DFT code (4 atoms): 11 s on 16 vCPUs (Intel Xeon).", "melt, quench and vibrations of the glass with PET-MAD, 6 runs (130 atoms): 2,520 to 3,074 s each on 4 vCPUs (AMD EPYC).", "r²SCAN relaxation of the glass in our DFT code, 6 runs (130 atoms): 175 to 736 s each on 16 vCPUs (Intel Xeon).", "levels of the glass in our DFT code, once with HSE06 and twice with dielectric-dependent PBE0, 6 runs (130 atoms): 606 to 897 s each on 16 vCPUs (Intel Xeon).", "melt and quench of the insulator on the channel with PET-MAD, 10 runs (311 atoms): 611 to 3,548 s each on 16 vCPUs (AMD EPYC, Intel Xeon).", "r²SCAN relaxation of the stack in our DFT code, 10 runs (401 atoms): 311 to 645 s each on 16 vCPUs (AMD EPYC, Intel Xeon)."]}